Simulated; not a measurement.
{"formula": "Sr2IrTaO6", "space_group": "C2/m", "property": "relaxed structure and formation energy", "method": {"name": "r²SCAN", "program": "dft", "known_error": "On oxides and halides in our tests, it missed measured formation enthalpies by 0.07 eV per atom and volumes by 1% on average. Its competing phases and elements may have used one too. Put on one zero, their energies agreed within 0.13 meV per atom in nine of ten, but about one magnetic run in fifty ended in another state."}, "notes": ["A learned potential took the relaxation's first steps, and DFT finished it. No distortion of lower symmetry was looked for, except any that an order of spins or orbitals brings, so the crystal may be unstable against one.", "The values with spin–orbit coupling rest on a further run, with no atom moved. All the others leave it out.", "The hull is built from a list of measured and predicted phases of these elements, in the same method. Most of those were relaxed by a learned potential and then loosely by DFT, which in a few left the potential's cell as it was.", "In our tests the cohesive energies of 22 transition metals missed by 0.4 eV per atom on average, and a compound carries its elements' errors in proportion.", "A label such as O1 counts that element's sites, in the structure's order.", "The formation energy is relative to fcc Sr (ferromagnetic in r²SCAN, unlike the real metal; the moments lower that metal by about 8 meV per Sr atom), fcc Ir, bcc Ta and O₂ molecules.", "Our list of phases has no other structure of this formula, so none was compared.", "In our tests on compounds of Rh, Ir, Pd, Pt or Au with oxygen or a halogen, the gap in r²SCAN was typically 30 to 50% narrower than HSE06's, which may itself be too wide.", "With spin–orbit coupling a gap in r²SCAN is usually too narrow, so it needn't be nearer the real one than the gap without."], "structure": {"cell": {"a": 9.76, "b": 5.602, "c": 5.682, "beta": 125.62}, "sites": [["Sr", "4i", 0.2514, 0, 0.7546], ["Ir", "2a", 0, 0, 0], ["Ta", "2d", 0, 0.5, 0.5], ["O", "4i", 0.2545, 0, 0.3111], ["O", "8j", 0.0298, 0.2529, 0.7742]], "relaxed_in": "r²SCAN", "before_relaxation": {"source": "a calculated one, made by putting other elements into a structure from the Materials Project or the Crystallography Open Database and relaxing it with the learned potential PET-OMat", "space_group": "C2/m", "cell": {"a": 9.825, "b": 5.66, "c": 5.721, "beta": 125.47}, "sites": [["Sr", "4i", 0.2512, 0, 0.756], ["Ir", "2a", 0, 0, 0], ["Ta", "2d", 0, 0.5, 0.5], ["O", "4i", 0.2543, 0, 0.3132], ["O", "8j", 0.031, 0.2532, 0.7757]]}}, "values": {"formation_energy_eV_per_atom": -2.678, "energy_above_hull_meV_per_atom": 11, "cohesive_energy_eV_per_atom": 6.25, "band_gap_eV": 1.87, "gap_is_direct": false, "least_direct_gap_eV": 1.91, "density_g_per_cm3": 8.48, "volume_Å3_per_atom": 12.63, "magnetic_order": "none", "formation_energy_with_spin_orbit_eV_per_atom": -2.685, "band_gap_with_spin_orbit_eV": 1.75, "least_direct_gap_with_spin_orbit_eV": 1.81, "dimensions_of_bonding": 3, "is_polar": false, "nearest_neighbours_Å": {"Ta–O": 1.97, "Ir–O": 2.04, "Sr–O": 2.54}, "neighbours": {"Sr": "12 O at 2.54 to 3.14 Å [SrO₁₂ cuboctahedron]", "Ir": "6 O at 2.04 Å [IrO₆ octahedron]", "Ta": "6 O at 1.97 Å [TaO₆ octahedron]", "O1": "1 Ta at 1.97 Å, 1 Ir at 2.04 Å (Ta–O–Ir 162°) and 4 Sr (1 at 2.54, 2 at 2.82 and 1 at 3.14 Å)", "O2": "1 Ta at 1.97 Å, 1 Ir at 2.04 Å (Ta–O–Ir 166°) and 4 Sr (2 at 2.64 and 2 at 2.99 Å)"}, "shortest_distances_of_other_pairs_Å": {"Sr–Ir": 3.43, "Sr–Ta": 3.44, "Sr–Sr": 3.95, "Ir–Ta": 3.97}, "lowest_mixture_of_other_formulas": [{"formula": "Sr5Ta4O15", "space_group": "P-3c1", "share_of_atoms": 0.6, "formation_energy_eV_per_atom": -3.329, "structure_is_from": "the Materials Project"}, {"formula": "SrIrO3", "space_group": "Cmcm", "share_of_atoms": 0.375, "formation_energy_eV_per_atom": -1.845, "structure_is_by_analogy": true}, {"formula": "Ir", "share_of_atoms": 0.025}], "energy_above_that_mixture_meV_per_atom": 11}, "notes_on_the_results": {"notes": ["Through its 12 O, Sr shares faces with 6 Sr, 4 Ir and 4 Ta, and corners with 12 Sr. Through its 6 O, Ir shares faces with 8 Sr, and corners with 6 Ta. Through its 6 O, Ta shares faces with 8 Sr, and corners with 6 Ir.", "No moments survive from a start with parallel spins.", "The band gap is indirect, from the zone-boundary point k = (0.5, 0.5, −0.5) to Γ. The least direct gap lies at the zone-boundary point k = (0.5, 0.5, −0.5). Here k is in the reciprocal axes of the conventional cell."]}, "run_times": {"relaxation_and_ground_state": ["The learned potential PET-MAD, first guess at the structure, which DFT may not use (10 atoms): 8 s on 4 vCPUs (AMD EPYC).", "r²SCAN single point, 3 runs (10 atoms): from 7 s (48 k-points) to 15 s (300 k-points) on 4 vCPUs (AMD EPYC), summing to 33 s.", "r²SCAN relaxation (10 atoms, 4×4×4 k-mesh, 5 steps): 13 s on 4 vCPUs (AMD EPYC).", "r²SCAN single point with band energies, 2 runs (10 atoms, 4×4×4 k-mesh): 13 s (bands at 45 k-points) and 20 s (bands at 143 k-points) on 4 vCPUs (AMD EPYC).", "r²SCAN+SOC single point with band energies (10 atoms, 48 k-points, bands at 10 k-points): 15 s on 4 vCPUs (AMD EPYC).", "r²SCAN+SOC single point with band energies (10 atoms, 48 k-points, with a search for the band edges over many further k-points): 13 s on 16 vCPUs (AMD EPYC).", "Together these used 10 vCPU-minutes."]}}